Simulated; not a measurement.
{"formula": "Fe3Pt4Ga", "space_group": "Pmmm", "property": "electric field gradients and quadrupole couplings", "method": {"name": "r²SCAN", "program": "dft", "known_error": "These runs use the DFT code's usual PAW data, as the ground state did."}, "notes": ["The gradients are for atoms at rest. Vzz is the tensor's principal value of largest size. A coupling is the size of eQVzz/h, for the isotope's tabulated quadrupole moment Q (Stone, IAEA, INDC(NDS)-0833, 2021). A site's number counts its element's sites in the structure's order.", "Spin–orbit coupling is left out, which can move the gradients at and beside Pt. In our tests it moved some heavy elements' by next to nothing, and Bi's in Bi₂Se₃ by over half.", "The gradients are those of the magnetic state, whose order, uneven filling of the orbitals or slight distortion can give a site a gradient or an asymmetry that the structure's symmetry forbids. Where it makes a site's atoms differ, the largest is given. An NQR line leaves out the hyperfine field of that order, which would split it.", "The remaining notes are on the crystal's structure and ground state.", "r²SCAN puts the magnetic metals Cr, Fe and Co too low in energy beside many of their compounds, so one that has been made can seem unstable, most of all where that element is among its competing phases.", "r²SCAN can give a metal moments that are too large, or that the real one lacks, and can choose the wrong order."], "caution": "Some of these results are doubtful; see the notes after them.", "structure": {"cell": {"a": 3.683, "b": 3.926, "c": 7.817}, "sites": [["Fe", "1a", 0, 0, 0], ["Fe", "2r", 0, 0.5, 0.2393], ["Pt", "1f", 0.5, 0.5, 0], ["Pt", "1h", 0.5, 0.5, 0.5], ["Pt", "2s", 0.5, 0, 0.2482], ["Ga", "1c", 0, 0, 0.5]], "relaxed_in": "r²SCAN", "starting_structure": "a calculated one from the Alexandria database"}, "values": {"sites": {"Fe1": {"Vzz_1e21_V_per_m2": 6.7, "asymmetry": 0.13}, "Fe2": {"Vzz_1e21_V_per_m2": -2.82, "asymmetry": 0.02}, "Pt1": {"Vzz_1e21_V_per_m2": -4.26, "asymmetry": 0.89, "Vzz_axis": "along c"}, "Pt2": {"Vzz_1e21_V_per_m2": -15.8, "asymmetry": 0.74, "Vzz_axis": "along c"}, "Pt3": {"Vzz_1e21_V_per_m2": -11.0, "asymmetry": 0.65, "Vzz_axis": "along b"}, "Ga": {"Vzz_1e21_V_per_m2": -1.05, "asymmetry": 0.22, "isotope": "69Ga", "quadrupole_coupling_size_MHz": 4.33, "highest_NQR_line_MHz": 2.18}}}, "ground_state": {"method": "r²SCAN", "program": "dft", "energy_above_hull_meV_per_atom": 31, "magnetic_order": "ferromagnetic"}, "notes_on_the_results": {"notes": ["By Löwdin's projections in the DFT code, Pt1's d orbitals hold 9.05 electrons, and dxy + dx²−y² − (dxz + dyz)/2 − dz² is +0.02, with z along the axis of Vzz; Pt2's d orbitals hold 9.03 electrons, and dxy + dx²−y² − (dxz + dyz)/2 − dz² is −0.02, with z along the axis of Vzz; Pt3's d orbitals hold 9.04 electrons, and dxy + dx²−y² − (dxz + dyz)/2 − dz² is 0.00, with z along the axis of Vzz. These counts move charge from anions to cations, so they compare only between sites with like neighbours, and to about 0.03 electron. A positive imbalance makes Vzz more positive, but uneven p orbitals, which aren't counted, often outweigh it.", "The gradient at Pt1, Pt2 and Pt3 is what is left of large parts that cancel.", "At Fe1, Fe2 and Ga, a coarser mesh of k-points may change the gradient by up to a quarter, or by 0.04 × 10²¹ V/m² where it is small.", "We haven't compared a gradient at Pt1, Pt2 and Pt3 with measurement, so the known error doesn't cover it.", "Where the asymmetry is near 1, Vzz's sign and axis say little."]}, "run_times": {"this_property": ["r²SCAN single point with electric field gradients (8 atoms, 3,360 k-points, spin-polarised): 53 s on 16 vCPUs (Intel Xeon).", "r²SCAN single point with electric field gradients on a coarser k-mesh as a check (8 atoms, 1,536 k-points, spin-polarised): 88 s on 16 vCPUs (Intel Xeon).", "r²SCAN single point (8 atoms, 800 k-points, spin-polarised): 42 s on 16 vCPUs (AMD EPYC).", "Together these used 49 vCPU-minutes."]}}